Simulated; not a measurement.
{"formula": "Y4Zr3O12", "space_group": "P-1", "property": "relaxed structure and formation energy", "method": {"name": "r²SCAN", "program": "dft", "known_error": "On oxides and halides in our tests, it missed measured formation enthalpies by 0.07 eV per atom and volumes by 1% on average. Its competing phases and elements may have used any of our builds. Put on one zero, their energies agreed within 0.13 meV per atom in nine of ten, but about one magnetic run in fifty ended in another state."}, "notes": ["A learned potential took the relaxation's first steps, and DFT finished it. No distortion of lower symmetry was looked for, except any that an order of spins or orbitals brings, so the crystal may be unstable against one.", "The hull is built from a list of measured and predicted phases of these elements, in the same method. Most of those were relaxed by a learned potential and then loosely by DFT, which in a few left the potential's cell as it was.", "In our tests the cohesive energies of 22 transition metals missed by 0.4 eV per atom on average, and a compound carries its elements' errors in proportion.", "A label such as Y1 counts that element's sites, in the structure's order.", "The formation energy is relative to hcp Y (ferromagnetic in r²SCAN, unlike the real metal; the moments lower that metal by about 40 meV per Y atom), ω-Zr (lower in r²SCAN than its usual form) and O₂ molecules.", "The relaxed crystal is itself among the listed phases, one from the Materials Project.", "The gap in r²SCAN is typically 20 to 30% too narrow, by our tests."], "values": {"formation_energy_eV_per_atom": -3.837, "energy_above_hull_meV_per_atom": 7, "cohesive_energy_eV_per_atom": 7.4, "band_gap_eV": 4.76, "gap_is_direct": false, "least_direct_gap_eV": 4.77, "density_g_per_cm3": 5.45, "volume_Å3_per_atom": 13.16, "magnetic_order": "none", "dimensions_of_bonding": 3, "is_polar": false, "nearest_neighbours_Å": {"Zr–O": 2.06, "Y–O": 2.18}, "neighbours": {"Y1, Y2, Y3 and Y4": "7 O at 2.18 to 2.62 Å", "Zr1": "7 O (6 at 2.07 to 2.23 and 1 at 2.53 Å)", "Zr2 and Zr3": "6 O at 2.06 to 2.21 Å [more O from 2.93 Å]", "O1, O8 and O10": "2 Zr at 2.10 to 2.23 Å and 2 Y at 2.21 to 2.57 Å", "O2, O3, O4 and O11": "1 Zr at 2.06 to 2.17 Å and 3 Y at 2.20 to 2.46 Å", "O5": "2 Zr at 2.07 and 2.53 Å and 2 Y at 2.23 and 2.25 Å", "O6": "2 Zr at 2.11 and 2.17 Å and 2 Y at 2.34 and 2.62 Å", "O7": "3 Y (1 at 2.18, 1 at 2.26 and 1 at 2.28 Å) and 1 Zr at 2.19 Å", "O9": "2 Zr at 2.12 and 2.14 Å and 2 Y at 2.29 and 2.58 Å", "O12": "2 Zr at 2.08 and 2.12 Å and 1 Y at 2.30 Å"}, "shortest_distances_of_other_pairs_Å": {"Zr–Zr": 3.44, "Y–Zr": 3.48, "Y–Y": 3.51}, "lowest_mixture_of_other_formulas": [{"formula": "Y2Zr4O11", "space_group": "Cm", "share_of_atoms": 0.671, "formation_energy_eV_per_atom": -3.811, "structure_is_from": "our own calculations"}, {"formula": "Y2O3", "space_group": "Ia-3", "share_of_atoms": 0.329, "formation_energy_eV_per_atom": -3.871, "structure_is_from": "the Materials Project"}], "energy_above_that_mixture_meV_per_atom": -6}, "structure": {"cell": {"a": 6.362, "b": 6.443, "c": 12.768, "alpha": 99.29, "beta": 99.25, "gamma": 99.33}, "sites": [["Y", "2i", 0.1129, 0.134, 0.4015], ["Y", "2i", 0.1914, 0.3898, 0.6819], ["Y", "2i", 0.2034, 0.3897, 0.1813], ["Y", "2i", 0.3584, 0.6948, 0.9479], ["Zr", "2i", 0.1079, 0.1434, 0.9056], ["Zr", "2i", 0.3528, 0.6733, 0.4471], ["Zr", "2i", 0.4913, 0.9933, 0.7469], ["O", "2i", 0.0648, 0.8321, 0.9621], ["O", "2i", 0.0717, 0.4146, 0.8423], ["O", "2i", 0.0899, 0.8187, 0.4614], ["O", "2i", 0.0931, 0.4333, 0.3423], ["O", "2i", 0.1804, 0.0562, 0.7158], ["O", "2i", 0.1839, 0.0353, 0.2048], ["O", "2i", 0.3144, 0.4046, 0.029], ["O", "2i", 0.3275, 0.4231, 0.5336], ["O", "2i", 0.4224, 0.0758, 0.9056], ["O", "2i", 0.426, 0.6966, 0.2934], ["O", "2i", 0.4278, 0.6833, 0.7787], ["O", "2i", 0.4717, 0.1112, 0.4107]], "relaxed_in": "r²SCAN", "before_relaxation": {"source": "a calculated one from the Materials Project", "space_group": "P-1", "cell": {"a": 6.364, "b": 6.439, "c": 12.764, "alpha": 99.27, "beta": 99.24, "gamma": 99.35}, "sites": [["Y", "2i", 0.1126, 0.1342, 0.4015], ["Y", "2i", 0.1909, 0.3901, 0.6818], ["Y", "2i", 0.2033, 0.3899, 0.1812], ["Y", "2i", 0.3584, 0.6948, 0.9479], ["Zr", "2i", 0.1079, 0.143, 0.9053], ["Zr", "2i", 0.3534, 0.6743, 0.4471], ["Zr", "2i", 0.4914, 0.9934, 0.747], ["O", "2i", 0.0651, 0.8321, 0.9621], ["O", "2i", 0.0716, 0.4148, 0.8422], ["O", "2i", 0.0899, 0.8189, 0.4616], ["O", "2i", 0.0935, 0.4336, 0.3422], ["O", "2i", 0.18, 0.0563, 0.7162], ["O", "2i", 0.1842, 0.0352, 0.2046], ["O", "2i", 0.3145, 0.4042, 0.029], ["O", "2i", 0.3275, 0.4235, 0.5336], ["O", "2i", 0.423, 0.0757, 0.9056], ["O", "2i", 0.4264, 0.6963, 0.2931], ["O", "2i", 0.4273, 0.6832, 0.7784], ["O", "2i", 0.4709, 0.1097, 0.4109]]}}, "notes_on_the_results": {"notes": ["Through its 7 O, Y1 shares edges with 4 Y and 4 Zr, and corners with 1 Y and 3 Zr. Through their 7 O, Y2 to Y4 each share edges with 5 Y and 4 Zr, and corners with 1 Y and 2 Zr. Through its 7 O, Zr1 shares edges with 7 Y and 2 Zr, and corners with 2 Y and 1 Zr. Through its 6 O, Zr2 shares edges with 5 Y and 1 Zr, and corners with 3 Y and 2 Zr (Zr–O–Zr 120 to 139°). Through its 6 O, Zr3 shares edges with 4 Y and 1 Zr, and corners with 4 Y and 3 Zr (Zr–O–Zr 120 to 139°).", "The crystal lies 7 meV per atom above another structure of this formula, one from the Materials Project in space group P-1 too but with its atoms arranged differently. That structure has a formation energy of −3.844 eV per atom and 13.3 Å³ per atom, and is listed with 19 atoms in its primitive cell. On its own mesh of k-points, that structure's gap is 4.7 eV in r²SCAN.", "No moments survive from a start with parallel spins.", "The band gap is indirect, from the zone-boundary point k = (0.5, 0, −0.5) to a point near k = (0.17, 0.03, 0.23). The least direct gap lies at the zone-boundary point k = (0.5, 0, −0.5). Here k is in the reciprocal axes of the conventional cell."]}, "run_times": {"relaxation_and_ground_state": ["The learned potential PET-MAD, first guess at the structure, which DFT may not use (38 atoms): 13 s on 4 vCPUs (AMD EPYC).", "r²SCAN single point, 2 runs (38 atoms): 23 s (24 k-points, spin-polarised) and 23 s (100 k-points) on 16 vCPUs (AMD EPYC).", "r²SCAN relaxation (38 atoms, 24 k-points, 5 steps): 25 s on 16 vCPUs (AMD EPYC).", "r²SCAN single point with band energies, 3 runs (38 atoms, 24 k-points): from 14 s (bands at 15 k-points) to 41 s (bands at 109 k-points) on 16 vCPUs (AMD EPYC), summing to 84 s.", "Together these used 42 vCPU-minutes."]}}